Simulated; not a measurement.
{"formula": "Sb4Te3", "space_group": "R-3m", "property": "Seebeck coefficient against doping and temperature", "of": {"carriers": "holes"}, "method": {"name": "Boltzmann equation at a constant relaxation time, on r²SCAN's bands with spin–orbit coupling and without rVV10", "program": "The DFT code and BoltzTraP2 26.3.1", "known_error": "In our tests on six undoped semimetals at 300 K, it had the wrong sign in four, and missed the measured coefficients by 9 to 177 μV/K. In later tests with the DFT code on ScAs and WSi₂, whose bands overlap by over 1 eV, it had the right signs, and missed their small coefficients by up to 7 μV/K. In our tests on 18 doped crystals with gaps under 1 eV in r²SCAN, it missed 76 measured coefficients by 24 μV/K in the median, and nine in ten by under 100."}, "notes": ["BoltzTraP2 interpolated the bands from 662 k-points that symmetry leaves distinct, and misses further points near the edges by about 17 meV.", "The undoped values hang on the gap, and the coefficient above all on the assumption that electrons and holes have the same relaxation time.", "Each mass is that of one parabolic band with as many holes and the same conductivity or Seebeck coefficient. Those are of the holes alone, and count the undoped crystal's own among them.", "The values without an axis are for grains of all orientations side by side.", "While one sign of carrier conducts, the coefficient depends on how the relaxation time changes with energy, and not on its length. The second set of values has scattering in proportion to the density of states, which in doped crystals missed measurements by more, nearly always falling short, and sometimes had the wrong sign.", "Doping only moves the Fermi level in the static crystal's bands, which is crude at 10²¹ per cm³. Phonon drag and polarons are left out, and whether the crystal can be so doped or so heated isn't calculated.", "The remaining notes are on the crystal's structure and ground state.", "The ground state's two gaps alone don't show whether spin–orbit coupling has inverted the bands."], "caution": "Some of these results are doubtful; see the notes after them.", "structure": {"cell": {"a": 4.304, "c": 42.137}, "sites": [["Sb", "6c", 0, 0, 0.1485], ["Sb", "6c", 0, 0, 0.2868], ["Te", "3a", 0, 0, 0], ["Te", "6c", 0, 0, 0.4201]], "relaxed_in": "r²SCAN+rVV10", "starting_structure": "a calculated one from the Materials Cloud three-dimensional crystals database, as copied in the data set Massive Atomic Diversity"}, "values": {"seebeck_coefficient_microvolt_per_K": null}, "ground_state": {"method": "r²SCAN+rVV10", "program": "dft", "energy_above_hull_meV_per_atom": 6, "magnetic_order": "none"}, "notes_on_the_results": {"notes": ["The interpolation misses further points near the edges by about 17 meV, which is more than our check allows. So the figures are only a guide, and aren't counted as this crystal's values.", "The undoped crystal's own electrons and holes change the coefficient by 10 μV/K or more up to 10¹⁹ per cm³ at 300 K, up to 10²⁰ at 600 K and up to 10²⁰ at 900 K, and the second set's often at heavier doping and lower temperature too. Those values hang on the gap, and on giving electrons and holes the same relaxation time. r²SCAN usually makes a gap too narrow. HSE06 gives these bands a gap of 0.11 eV.", "The bands have a gap of 0.06 eV, against an overlap of 0.09 eV without spin–orbit coupling. A narrow gap or an overlap can change much with the method, and these results with it.", "Within 0.3 eV of their top, the valence bands have maxima at a point near k = (0.15, 0, 0.61) (6 valleys) and at a point near k = (0.07, 0.08, 1.46) (6 valleys, 0.21 eV lower). Here k is in the reciprocal axes of the conventional cell. Valleys with a barrier of under 15 meV between them count as one.", "If the real crystal has a gap, even HSE06 may leave it too narrow or closed, since the structure was relaxed without one, which can move the bonds that set it.", "The highest power factor is sought among the dopings of 10¹⁷ to 10²¹ per cm³ that give the coefficient the carriers' own sign, and leave the Fermi level within 0.5 eV of the gap. At 900 K its coefficient is under 100 μV/K in size, so the carriers' own conduction of heat would leave a poor thermoelectric.", "The remaining notes are on the crystal's structure and ground state.", "The ground state's bands, in r²SCAN+rVV10, touch or overlap only slightly, and that functional can close a real gap."]}, "run_times": {"this_property": ["r²SCAN single point, 2 runs (7 atoms): 5 s (49 k-points) and 9 s (196 k-points) on 4 vCPUs.", "r²SCAN single point with band energies, 4 runs (7 atoms, 98 k-points): from 12 s (bands at 50 k-points) to 18 s (bands at 89 k-points) on 4 vCPUs (Intel Xeon), summing to 55 s.", "r²SCAN single point with band energies (7 atoms, 98 k-points, bands at 341 k-points): 10 s on 16 vCPUs (AMD EPYC).", "r²SCAN+SOC single point with band energies, 4 runs (7 atoms, 100 k-points): from 10 s (bands at 24 k-points) to 44 s (bands at 259 k-points) on 16 vCPUs (AMD EPYC), summing to 1.9 min.", "BoltzTraP2, band interpolation and Boltzmann transport (7 atoms, 8 bands, 662 irreducible k-points): 11 s on 4 vCPUs (AMD EPYC).", "BoltzTraP2, band interpolation and search for valleys (7 atoms, 8 bands, 662 irreducible k-points): 11 s on 4 vCPUs (AMD EPYC).", "Together these used 40 vCPU-minutes."]}}